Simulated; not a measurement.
{"defect": "a vacancy of Si", "place": "1.0 Å into the 4H-SiC from interface 1, 4H-SiC(1-100) under SiO₂", "stack": "SiO₂ on 4H-SiC(1-100)", "series": ["the Si vacancy in a stack of SiO₂ on 4H-SiC(1-100), by its depth at interface 1, 4H-SiC(1-100) under SiO₂"], "model": "The clean cell has 265 atoms and is 12.3 × 10.1 Å in the plane. It repeats 13 Å of 4H-SiC and 12 Å of amorphous SiO₂, with no vacuum. In the plane the 4H-SiC has r²SCAN's lattice constant (a = 3.078 Å). The film is one small, fully bonded network of about 2.2 g/cm³, which stands in for the glass. Interface 1 has seven Si–O, four C–Si and three C–O bonds to the film. Interface 2 has seven Si–O, five C–Si and two C–O bonds to the film. The cell is one of 48 networks that were annealed by switching bonds under a model of springs, with four H atoms on chosen sorts of site. The learned potential PET-MAD relaxed the lowest, and r²SCAN chose among eight for a low energy, a clean gap, a small field in the channel and a usual density. The cell was aged until 47 anneals and pushes with PET-MAD proposed nothing that r²SCAN put 0.01 eV lower. r²SCAN then relaxed its atoms and its period. A real interface has many local structures, and this is only one.", "method": "Plane-wave PAW DFT in our DFT code, with waves that fade out about a cutoff of 510 eV and end at 561, the one k-point (¼, ¼, ¼) and 0.01 eV of Gaussian smearing. The meta-GGA r²SCAN and the screened hybrid HSE06 each relaxed all the atoms, at a fixed lattice. The learned potential PET-MAD, which knows no charge, relaxed 82 starts near this site and proposed 27 forms. Rough neutral single points, and then the relaxed states' orbitals, suggested which charges could be stable with the Fermi level between about -1.6 and 4.7 eV on HSE06's scale below. No charge past ±4 was tried, nor past ±2 in a cell that differs from the clean one only by an O atom or an added H. r²SCAN relaxed the likeliest forms, and some that were built by rule, with the charge +4, +3, +2, +1, 0, −1, −2, −3 or −4. In each charge that it held, it also relaxed any new form among the lowest two that another learned potential found from those forms and 32 or more distortions. That search had two rounds, whose starts and forms are counted together, repeats included. The second had more and other distortions, and handed up to twice as many forms to r²SCAN. HSE06 relaxed the lowest of them and further starts, with the charge +4, +3, +2, +1, 0, −1, −2, −3 or −4. Each charge's lowest state was then solved again, in every functional, with a free spin and a search for lower electronic states. A charge counts only if it stays at the defect. Its periodic images are removed by this study's own solution of Komsa and Pasquarello's model, with a Gaussian charge and a fitted dipole between layers of calculated permittivity, lined up at the far atoms. As a check, HSE06 relaxed each state again in a cell of twice the area, without that search. A layer's band edges are calculated apart, in the same functional on a k-mesh, and lined up by the potential at its inner atoms. They are the bulk material's, and lack a thin layer's confinement, though a monolayer's are those of the lone sheet. A crystal's have r²SCAN's shift from spin–orbit coupling, which nothing else has, and a glass's lie in the tails of its bands. No energy has vibrations or temperature.", "known_errors": "Against 10 measured levels of dangling bonds at Si and SiC under SiO₂, HSE06 was 0.58 eV off on average (28% of the gap). That failed our check, as it did no better between like cases than predicting no change. On Si its +1/0 levels were on average 0.31 eV too low (28%), and its 0/−1 levels 0.13 eV too high (12%). On SiC those of a C adatom over a second-layer C, which may not be the measured centre, were 2.01 eV too high (62%). On the hollow site, which was tried afterwards, its +1/0 level was 0.43 eV too low (13%), and its 0/−1 level 0.92 eV too high (28%). Against 46 measured levels of main-group defects in bulk crystals, placed in the middle of such stacks' channels, HSE06 gave a value for 43, and was 0.13 eV off on average (7% of the gap). That missed our marks, but beat predicting no change between like cases. Against 24 measured levels of transition metals placed likewise, HSE06 was 0.18 eV off on average (13% of the gap). That passed our check. Against 9 measured levels in insulators, which are less surely assigned, HSE06 gave a value for 7, and was 0.54 eV off on average (8% of the insulator's calculated gap), mostly too low. That missed our marks, but beat predicting no change between like cases. Against 36 measured valence offsets at insulators, HSE06 was 0.73 eV off on average (36% of their size), mostly too low. That missed our marks, but beat predicting no change between like cases. HSE06's isotropic hyperfine couplings were a median of 22% from 9 measured ones. That missed our marks, but beat predicting no change between like cases. A 4×4 k-mesh moved r²SCAN's formation energies of seven defects by up to 0.03 eV (about 1%) in a stack on Si that is 12 Å wide, and a Si vacancy's by 0.18 eV (about 5%) in one of 11 Å. The search for forms had one round unless the method says two, and it can miss a lower one, above all in a glass. After one round, a harder search put some charge over 0.1 eV lower in r²SCAN in 18 of 70 random defects, by 0.55 eV on average (19% of those formation energies) and up to 1.3. After two, a third round did so in 8 of 50 others, by 0.47 eV on average (23% of those formation energies) and up to 1.0. A state with fewer than two unpaired electrons had our DFT code's light search for lower electronic states, and its standard one lowered none of 180 such states. In 139 defects, VASP's r²SCAN levels on the same structures differed by 0.02 eV on average (0.8% of the first layer's HSE06 gap).", "notes": ["In HSE06's charge +3, +2, +1, 0 and −1 a neighbouring C has moved into the vacant site and left its own, which makes another defect. So a level between such a charge and another joins two different defects.", "In HSE06 these atoms have left their sites in the clean stack, by up to 3.7 Å: in charge +3, +2, 0, −1 and −2, C136, O209 and O210; in charge +1, O209; in charge −3 and −4, Si146 and O209. The energies and levels of such a charge include that rearrangement.", "In charge +1 and −4 the atoms ended in different forms in HSE06 and r²SCAN, so part of their difference is one of structure.", "In HSE06's charge −2 the defect's rebonding has left C98 short of a bond, about 5 Å away and 4.6 Å into the 4H-SiC from interface 1, 4H-SiC(1-100) under SiO₂. In HSE06's charge −3 and −4 the defect's rebonding has left C133 short of a bond, about 5 Å away and 2.1 Å into the 4H-SiC from interface 1, 4H-SiC(1-100) under SiO₂. A carrier on such an atom counts as staying at the defect, but the place given and the model of the images don't follow it there. ", "A cell of twice the area moves HSE06's energy of charge +3 by -0.30 eV, −2 by -0.26 eV and −3 by +0.21 eV, so the values aren't converged to better than that.", "At a level outside the gap of 4H-SiC, one of the two charges would in time give its carrier to those bands. It stays at the defect here, since this thin cell's gap is wider or its own atoms hold it."], "conventions": "Edges, levels and orbitals count from each functional's own valence edge of 4H-SiC, where that layer comes nearest to the defect. A formation energy has the Fermi level there, and exchanges atoms with Si. A solid element has its r²SCAN structure, a dense k-mesh, and no spin unless it's Cr, Mn, Fe, Co or Ni. Atoms keep their numbers in the clean stack. The near atoms' places count from the defect's centre, with z across the layers. Each is at its periodic image nearest that, so a bond may cross the cell's edge. An IAO charge is an atom's charge in our DFT code's intrinsic atomic orbitals. A distortion includes any shift of whole layers against each other, which so small a cell can exaggerate.", "the_site_in_the_clean_stack_in_HSE06": {"atoms": [{"atom": "Si151", "bonds_angstrom": ["O 1.662", "C 1.877", "C 1.891", "C 1.893"], "bond_angles_degrees": [100.0, 106.4, 108.9, 109.5, 112.0, 120.1], "iao_charge": 1.28}], "distances_between_its_neighbours_angstrom": [2.71, 2.9, 3.03, 3.07, 3.08, 3.12]}, "band_edges_eV": {"HSE06": {"4H-SiC": {"valence": 0.0, "conduction": 3.13}, "amorphous SiO₂": {"valence": -2.15, "conduction": 5.32}}, "HISS": {"4H-SiC": {"valence": 0.0, "conduction": 3.67}, "amorphous SiO₂": {"valence": -2.48, "conduction": 6.06}}, "TASK": {"4H-SiC": {"valence": 0.0, "conduction": 2.96}, "amorphous SiO₂": {"valence": -1.96, "conduction": 6.54}}, "r²SCAN": {"4H-SiC": {"valence": 0.0, "conduction": 2.6}, "amorphous SiO₂": {"valence": -1.73, "conduction": 4.64}}, "G₀W₀ from HSE06, in the bulk crystal, on HSE06's scale, with no like correction to the defect's levels": {"known_error": "G₀W₀'s edges aren't shown to be better than the hybrids'. It has no vertex terms or vibrations, its gap of Si is 1.41 eV, or 26% over the 1.12 measured at room temperature, and a start from r²SCAN made seven crystals' gaps 6 to 15% narrower.", "4H-SiC": {"valence": -0.68, "conduction": 3.01}}}, "lowest held charges as the Fermi level rises through the gap of 4H-SiC": {"HSE06": ["+3", "+2", "+1", "0", "−1"], "HISS": ["+3", "+2", "+1", "0", "−1"], "TASK": ["+2", "0", "−1"], "r²SCAN": ["+2", "+1", "0", "−1"]}, "charge_transition_levels": [{"charges": "+3/+2", "eV": {"HSE06": 0.03, "HISS": 0.38, "TASK": -0.37, "r²SCAN": -0.27}, "against 4H-SiC": {"in the gap": ["HSE06", "HISS"], "under the valence edge": ["TASK", "r²SCAN"]}, "in_HSE06": {"both_charges_can_be_the_lowest": true, "mass_weighted_distortion_angstrom_root_u": 1.7, "from the edges of 4H-SiC, eV": {"over_valence": 0.03, "under_conduction": 3.1}, "from the edges of amorphous SiO₂, eV": {"over_valence": 2.18, "under_conduction": 5.29}, "at the fixed atoms of charge +3": {"vertical_level_eV": 0.71, "relaxation_energy_eV": 0.68}, "eV in a cell of twice the area": 0.21}}, {"charges": "+2/+1", "eV": {"HSE06": 0.89, "HISS": 1.06, "TASK": 1.22, "r²SCAN": 0.66}, "against 4H-SiC": {"in the gap": ["HSE06", "HISS", "TASK", "r²SCAN"]}, "in_HSE06": {"both_charges_can_be_the_lowest": true, "mass_weighted_distortion_angstrom_root_u": 11.6, "note": "The two charges differ in their bonds, so the distortion and any relaxation energy include that rebonding, which may have a barrier.", "from the edges of 4H-SiC, eV": {"over_valence": 0.89, "under_conduction": 2.24}, "from the edges of amorphous SiO₂, eV": {"over_valence": 3.04, "under_conduction": 4.43}, "at the fixed atoms of charge +2": {"vertical_level_eV": 1.75, "relaxation_energy_eV": 0.85}, "at the fixed atoms of charge +1": {"vertical_level_eV": 0.17, "relaxation_energy_eV": 0.72}, "eV in a cell of twice the area": 1.01}}, {"charges": "+1/0", "eV": {"HSE06": 1.59, "HISS": 2.03, "TASK": 0.77, "r²SCAN": 1.15}, "against 4H-SiC": {"in the gap": ["HSE06", "HISS", "TASK", "r²SCAN"]}, "in_HSE06": {"both_charges_can_be_the_lowest": true, "mass_weighted_distortion_angstrom_root_u": 8.3, "note": "The two charges differ in their bonds, so the distortion and any relaxation energy include that rebonding, which may have a barrier.", "from the edges of 4H-SiC, eV": {"over_valence": 1.59, "under_conduction": 1.55}, "from the edges of amorphous SiO₂, eV": {"over_valence": 3.74, "under_conduction": 3.73}, "at the fixed atoms of charge +1": {"vertical_level_eV": 2.83, "relaxation_energy_eV": 1.24}, "at the fixed atoms of charge 0": {"vertical_level_eV": 0.58, "relaxation_energy_eV": 1.01}, "eV in a cell of twice the area": 1.57}}, {"charges": "0/−1", "eV": {"HSE06": 2.26, "HISS": 2.53, "TASK": 2.0, "r²SCAN": 1.81}, "against 4H-SiC": {"in the gap": ["HSE06", "HISS", "TASK", "r²SCAN"]}, "in_HSE06": {"both_charges_can_be_the_lowest": true, "mass_weighted_distortion_angstrom_root_u": 1.3, "from the edges of 4H-SiC, eV": {"over_valence": 2.26, "under_conduction": 0.87}, "from the edges of amorphous SiO₂, eV": {"over_valence": 4.41, "under_conduction": 3.06}, "at the fixed atoms of charge 0": {"vertical_level_eV": 2.86, "relaxation_energy_eV": 0.6}, "at the fixed atoms of charge −1": {"vertical_level_eV": 1.64, "relaxation_energy_eV": 0.63}, "eV in a cell of twice the area": 2.27}}, {"charges": "−1/−2", "eV": {"HSE06": 3.73, "HISS": 4.21, "TASK": 3.68, "r²SCAN": 3.38}, "against 4H-SiC": {"over the conduction edge": ["HSE06", "HISS", "TASK", "r²SCAN"]}, "in_HSE06": {"both_charges_can_be_the_lowest": false, "mass_weighted_distortion_angstrom_root_u": 8.4, "note": "The two charges differ in their bonds, so the distortion and any relaxation energy include that rebonding, which may have a barrier.", "from the edges of 4H-SiC, eV": {"over_valence": 3.73, "under_conduction": -0.6}, "from the edges of amorphous SiO₂, eV": {"over_valence": 5.88, "under_conduction": 1.59}, "at the fixed atoms of charge −2": {"vertical_level_eV": 2.83, "relaxation_energy_eV": 0.91}, "eV in a cell of twice the area": 3.5}}, {"charges": "−1/−4", "eV": {"HSE06": 3.66, "HISS": 4.05, "TASK": 3.45, "r²SCAN": 3.22}, "against 4H-SiC": {"over the conduction edge": ["HSE06", "HISS", "TASK", "r²SCAN"]}, "in_HSE06": {"both_charges_can_be_the_lowest": true, "mass_weighted_distortion_angstrom_root_u": 25.8, "note": "The two charges differ in their bonds, so the distortion and any relaxation energy include that rebonding, which may have a barrier.", "from the edges of 4H-SiC, eV": {"over_valence": 3.66, "under_conduction": -0.53}, "from the edges of amorphous SiO₂, eV": {"over_valence": 5.81, "under_conduction": 1.66}, "eV in a cell of twice the area": 3.72}}, {"charges": "−2/−3", "eV": {"HSE06": 3.77, "HISS": 4.08, "TASK": 3.49, "r²SCAN": 3.2}, "against 4H-SiC": {"over the conduction edge": ["HSE06", "HISS", "TASK", "r²SCAN"]}, "in_HSE06": {"both_charges_can_be_the_lowest": false, "mass_weighted_distortion_angstrom_root_u": 26.3, "note": "The two charges differ in their bonds, so the distortion and any relaxation energy include that rebonding, which may have a barrier.", "from the edges of 4H-SiC, eV": {"over_valence": 3.77, "under_conduction": -0.64}, "from the edges of amorphous SiO₂, eV": {"over_valence": 5.92, "under_conduction": 1.55}, "at the fixed atoms of charge −3": {"vertical_level_eV": 2.17, "relaxation_energy_eV": 1.61}, "eV in a cell of twice the area": 4.24}}, {"charges": "−3/−4", "eV": {"HSE06": 3.48, "HISS": 3.85, "TASK": 3.19, "r²SCAN": 3.07}, "against 4H-SiC": {"over the conduction edge": ["HSE06", "HISS", "TASK", "r²SCAN"]}, "in_HSE06": {"both_charges_can_be_the_lowest": false, "mass_weighted_distortion_angstrom_root_u": 0.8, "from the edges of 4H-SiC, eV": {"over_valence": 3.48, "under_conduction": -0.35}, "from the edges of amorphous SiO₂, eV": {"over_valence": 5.63, "under_conduction": 1.84}, "at the fixed atoms of charge −3": {"vertical_level_eV": 3.84, "relaxation_energy_eV": 0.36}, "at the fixed atoms of charge −4": {"vertical_level_eV": 3.17, "relaxation_energy_eV": 0.31}, "eV in a cell of twice the area": 3.41}}], "U = E(q+1) + E(q−1) − 2E(q), in eV, by q": {"+2": {"HSE06": 0.86, "HISS": 0.67, "TASK": 1.59, "r²SCAN": 0.93}, "+1": {"HSE06": 0.7, "HISS": 0.98, "TASK": -0.46, "r²SCAN": 0.48}, "0": {"HSE06": 0.67, "HISS": 0.5, "TASK": 1.23, "r²SCAN": 0.66}, "−1": {"HSE06": 1.47, "HISS": 1.68, "TASK": 1.68, "r²SCAN": 1.57}, "−2": {"HSE06": 0.04, "HISS": -0.14, "TASK": -0.19, "r²SCAN": -0.17}, "−3": {"HSE06": -0.29, "HISS": -0.23, "TASK": -0.31, "r²SCAN": -0.14}}, "charge_states": [{"charge": "+3", "formation_energy_eV": {"HSE06": 3.22, "HISS": 2.81, "r²SCAN": 3.98}, "in_HSE06": {"net_spin_moment_mu_B": 1, "atoms": [{"atom": "O209", "bonds_angstrom": {"Si139": 1.803, "Si118": 1.812, "Si135": 1.84}, "bond_angles_degrees": [113.7, 116.3, 118.5], "iao_charge": -0.8, "iao_charge_in_the_clean_stack": -0.89}, {"atom": "C152", "bonds_angstrom": {"C134": 1.339, "Si126": 2.001, "Si158": 2.057, "Si157": 2.058}, "bond_angles_degrees": [98.0, 101.5, 101.6, 107.1, 111.1, 136.3], "iao_charge": -0.68, "iao_charge_in_the_clean_stack": -1.11}, {"atom": "C136", "bonds_angstrom": {"C134": 1.33, "Si146": 2.06, "Si132": 2.07, "Si117": 2.096}, "bond_angles_degrees": [99.2, 100.5, 101.4, 106.6, 107.0, 138.9], "iao_charge": -0.63, "iao_charge_in_the_clean_stack": -1.08}, {"atom": "C134", "bonds_angstrom": {"C136": 1.33, "C152": 1.339}, "bond_angles_degrees": [162.4], "iao_charge": 0.25, "iao_charge_in_the_clean_stack": -1.09}, {"atom": "C150", "bonds_angstrom": {"Si135": 1.822, "Si132": 1.825, "Si149": 1.898}, "bond_angles_degrees": [112.5, 113.0, 117.8], "iao_charge": -0.81, "iao_charge_in_the_clean_stack": -0.58}, {"atom": "Si117", "bonds_angstrom": {"C102": 1.844, "C119": 1.849, "C104": 1.856, "C136": 2.096}, "bond_angles_degrees": [101.2, 105.4, 110.5, 112.3, 112.4, 114.1], "iao_charge": 1.1, "iao_charge_in_the_clean_stack": 1.07}, {"atom": "Si118", "bonds_angstrom": {"O209": 1.812, "C98": 1.831, "C104": 1.847, "C120": 1.869}, "bond_angles_degrees": [100.3, 108.9, 109.9, 110.2, 112.6, 114.5], "iao_charge": 1.22, "iao_charge_in_the_clean_stack": 1.06}, {"atom": "Si132", "bonds_angstrom": {"C150": 1.825, "C144": 1.87, "C115": 1.883, "C136": 2.07}, "bond_angles_degrees": [102.8, 108.5, 109.1, 111.2, 112.0, 113.2], "iao_charge": 1.07, "iao_charge_in_the_clean_stack": 1.06}], "distances_across_the_defect_angstrom": {"C136–C134": 1.33, "C152–C134": 1.34, "C152–C136": 2.64, "O209–C134": 2.84, "O209–C136": 3.27, "O209–C152": 3.28}, "new_bonds_angstrom": {"Si117–C136": 2.1, "Si118–O209": 1.81, "Si132–C136": 2.07, "C134–C136": 1.33, "C134–C152": 1.34, "Si135–O209": 1.84, "C136–Si146": 2.06, "Si139–O209": 1.8, "Si167–O210": 1.68}, "broken_bonds_angstrom": {"Si117–C134": 2.66, "Si118–C136": 3.68, "Si132–C134": 3.19, "C134–Si146": 2.66, "Si135–C136": 3.74, "C136–Si139": 4.58, "C150–O210": 3.13, "Si167–O209": 5.31}, "largest_move_of_a_host_atom_angstrom": {"within 5 Å": 3.51, "beyond": 0.71}, "hirshfeld_spins": {"C150": 0.6}, "hyperfine_couplings_MHz": [{"atom": "C150", "isotope": "C-13", "isotropic": 113.8, "principal_values": [47.7, 48.2, 245.4]}, {"atom": "Si135", "isotope": "Si-29", "isotropic": 40.2, "principal_values": [36.0, 41.2, 43.3]}, {"atom": "Si132", "isotope": "Si-29", "isotropic": 36.4, "principal_values": [32.7, 37.1, 39.4]}, {"atom": "Si149", "isotope": "Si-29", "isotropic": 27.6, "principal_values": [25.6, 27.9, 29.3]}], "localised_orbitals": [{"eV": 0.57, "spin": "down", "filling": 0.0, "share_on_the_near_atoms": 0.7, "largest_shares": {"C150": 0.54}}, {"eV": 1.0, "spin": "up", "filling": 0.0, "share_on_the_near_atoms": 0.76, "largest_shares": {"C134": 0.3, "C136": 0.09, "C152": 0.09, "Si157": 0.08}}, {"eV": 1.01, "spin": "down", "filling": 0.0, "share_on_the_near_atoms": 0.76, "largest_shares": {"C134": 0.29, "C136": 0.09, "C152": 0.08, "Si157": 0.08}}], "included_correction_for_periodic_images_eV": 0.96, "near_atoms_angstrom": {"C134": [-0.54, 0.48, -0.39], "C136": [-1.36, -0.48, -0.81], "C152": [0.0, 1.68, -0.14], "O209": [1.87, -0.8, -1.2], "O246": [-1.32, 1.35, 2.12], "O210": [-1.18, -1.65, 2.07], "Si158": [1.63, 2.38, 0.9], "Si132": [-1.43, -2.54, -0.93], "Si157": [-1.56, 2.47, 0.95], "O228": [2.73, -0.79, 1.23], "Si146": [-3.14, 0.12, 0.03], "Si167": [-1.83, -0.18, 2.57], "Si139": [3.16, -0.09, -0.16], "Si126": [0.08, 2.48, -1.97], "Si117": [-1.45, 0.03, -2.84], "C150": [0.14, -3.22, -0.29], "Si135": [1.69, -2.62, -1.03], "Si118": [1.67, -0.07, -2.85], "C119": [-1.48, 1.87, -2.76], "C120": [1.64, 1.8, -2.72], "C104": [0.1, -0.68, -3.59], "C144": [-2.89, -3.15, 0.07], "C115": [-1.45, -3.15, -2.71], "C102": [-2.97, -0.67, -3.62], "C98": [3.19, -0.69, -3.67], "Si149": [0.11, 4.96, -0.11]}}, "change of HSE06's formation energy in a cell of twice the area, eV": -0.3}, {"charge": "+2", "formation_energy_eV": {"HSE06": 3.26, "HISS": 3.19, "r²SCAN": 3.71}, "in_HSE06": {"net_spin_moment_mu_B": 0, "atoms": [{"atom": "O209", "bonds_angstrom": {"Si139": 1.78, "Si118": 1.783, "Si135": 1.925}, "bond_angles_degrees": [113.8, 116.9, 118.9], "iao_charge": -0.8, "iao_charge_in_the_clean_stack": -0.89}, {"atom": "C152", "bonds_angstrom": {"C134": 1.342, "Si126": 1.998, "Si158": 2.041, "Si157": 2.048}, "bond_angles_degrees": [98.1, 101.1, 102.0, 107.0, 110.4, 136.7], "iao_charge": -0.68, "iao_charge_in_the_clean_stack": -1.11}, {"atom": "C136", "bonds_angstrom": {"C134": 1.326, "Si146": 2.046, "Si117": 2.059, "Si132": 2.158}, "bond_angles_degrees": [100.0, 100.5, 101.6, 107.4, 107.4, 137.2], "iao_charge": -0.63, "iao_charge_in_the_clean_stack": -1.08}, {"atom": "C134", "bonds_angstrom": {"C136": 1.326, "C152": 1.342}, "bond_angles_degrees": [162.6], "iao_charge": 0.25, "iao_charge_in_the_clean_stack": -1.09}, {"atom": "Si117", "bonds_angstrom": {"C102": 1.851, "C119": 1.854, "C104": 1.86, "C136": 2.059}, "bond_angles_degrees": [101.4, 106.2, 111.5, 111.7, 111.8, 113.6], "iao_charge": 1.1, "iao_charge_in_the_clean_stack": 1.07}, {"atom": "Si118", "bonds_angstrom": {"O209": 1.783, "C98": 1.837, "C104": 1.852, "C120": 1.875}, "bond_angles_degrees": [101.3, 109.4, 109.8, 110.3, 112.1, 113.7], "iao_charge": 1.23, "iao_charge_in_the_clean_stack": 1.06}, {"atom": "Si132", "bonds_angstrom": {"C150": 1.777, "C144": 1.875, "C115": 1.883, "C136": 2.158}, "bond_angles_degrees": [105.1, 107.5, 109.2, 110.4, 112.0, 112.2], "iao_charge": 1.08, "iao_charge_in_the_clean_stack": 1.06}, {"atom": "Si146", "bonds_angstrom": {"O254": 1.63, "C133": 1.846, "C148": 1.851, "C136": 2.046}, "bond_angles_degrees": [102.5, 106.5, 107.0, 111.0, 114.0, 115.3], "iao_charge": 1.31, "iao_charge_in_the_clean_stack": 1.28}], "distances_across_the_defect_angstrom": {"C136–C134": 1.33, "C152–C134": 1.34, "C152–C136": 2.64, "O209–C134": 2.83, "O209–C136": 3.25, "O209–C152": 3.27}, "new_bonds_angstrom": {"Si117–C136": 2.06, "Si118–O209": 1.78, "Si132–C136": 2.16, "C134–C136": 1.33, "C134–C152": 1.34, "Si135–O209": 1.92, "C136–Si146": 2.05, "Si139–O209": 1.78, "Si167–O210": 1.66}, "broken_bonds_angstrom": {"Si117–C134": 2.64, "Si118–C136": 3.65, "Si132–C134": 3.26, "C134–Si146": 2.65, "Si135–C136": 3.7, "C136–Si139": 4.56, "C150–O210": 3.03, "Si167–O209": 5.3}, "largest_move_of_a_host_atom_angstrom": {"within 5 Å": 3.5, "beyond": 0.62}, "localised_orbitals": [{"eV": -0.47, "spin": "both", "filling": 1.0, "share_on_the_near_atoms": 0.62, "largest_shares": {"C150": 0.5}}, {"eV": 1.53, "spin": "both", "filling": 0.0, "share_on_the_near_atoms": 0.75, "largest_shares": {"C134": 0.3, "C136": 0.09, "C152": 0.08, "Si157": 0.07}}, {"eV": 1.63, "spin": "both", "filling": 0.0, "share_on_the_near_atoms": 0.78, "largest_shares": {"C134": 0.32, "C136": 0.09, "C152": 0.08, "Si132": 0.07}}], "included_correction_for_periodic_images_eV": 0.42, "near_atoms_angstrom": {"C134": [-0.54, 0.49, -0.4], "C136": [-1.36, -0.46, -0.82], "C152": [0.0, 1.69, -0.13], "O209": [1.86, -0.78, -1.2], "O246": [-1.33, 1.38, 2.13], "O210": [-1.15, -1.61, 2.09], "Si158": [1.63, 2.39, 0.89], "Si157": [-1.55, 2.48, 0.94], "Si132": [-1.36, -2.62, -0.93], "O228": [2.75, -0.79, 1.23], "Si146": [-3.13, 0.11, 0.02], "Si139": [3.14, -0.1, -0.17], "Si167": [-1.83, -0.16, 2.56], "Si126": [0.07, 2.49, -1.96], "Si117": [-1.45, 0.01, -2.83], "C150": [0.12, -3.2, -0.14], "Si135": [1.6, -2.68, -0.97], "Si118": [1.67, -0.08, -2.83], "O254": [-3.17, -0.27, 1.61], "C148": [-3.04, 1.96, -0.07], "C119": [-1.48, 1.86, -2.76], "C120": [1.63, 1.79, -2.72], "C104": [0.1, -0.68, -3.59], "C144": [-2.87, -3.15, 0.05], "C115": [-1.46, -3.15, -2.73], "C133": [-4.48, -0.66, -0.97], "C102": [-2.98, -0.67, -3.62], "C98": [3.19, -0.69, -3.66]}}, "change of HSE06's formation energy in a cell of twice the area, eV": -0.12, "higher_forms_without_the_electronic_search": {"HSE06": [{"eV_higher": 0.08, "net_spin_moment_mu_B": 0, "new_bonds_angstrom": {"Si118–O209": 1.82, "C134–C136": 1.49, "Si135–O209": 1.84, "C136–C152": 1.47, "C136–Si167": 2.22, "Si139–O209": 1.8}, "broken_bonds_angstrom": {"Si118–C136": 3.83, "Si135–C136": 3.89, "C136–Si139": 3.85, "Si167–O209": 4.93}}], "r²SCAN": [{"eV_higher": 0.44, "net_spin_moment_mu_B": 0, "new_bonds_angstrom": {"Si118–O209": 1.82, "C134–C136": 1.5, "Si135–O209": 1.84, "C136–C152": 1.47, "C136–Si167": 2.23, "Si139–O209": 1.8}, "broken_bonds_angstrom": {"Si118–C136": 3.82, "Si135–C136": 3.87, "C136–Si139": 3.83, "Si167–O209": 4.93}}, {"eV_higher": 1.45, "net_spin_moment_mu_B": 0, "new_bonds_angstrom": {"Si118–O209": 1.84, "C134–C136": 1.45, "Si135–O209": 1.79, "C136–C152": 1.48, "Si139–O209": 1.77}, "broken_bonds_angstrom": {"Si118–C136": 2.7, "Si135–C136": 3.58, "C136–Si139": 3.58, "Si167–O209": 5.92}}, {"eV_higher": 1.54, "net_spin_moment_mu_B": 0, "new_bonds_angstrom": {"Si117–O209": 1.82, "Si132–O209": 1.83, "C134–C152": 1.23, "C134–Si167": 1.82, "C136–C152": 1.43, "Si146–O209": 1.81}, "broken_bonds_angstrom": {"Si117–C134": 4.45, "Si126–C152": 3.47, "Si132–C134": 3.84, "C134–Si146": 3.44, "C152–Si157": 3.58, "C152–Si158": 3.21, "Si167–O209": 3.69}}, {"eV_higher": 1.59, "net_spin_moment_mu_B": 0, "new_bonds_angstrom": {"Si118–O209": 1.83, "Si126–C136": 2.1, "C134–C136": 1.53, "Si135–O209": 1.84, "C136–C152": 1.43, "Si139–O209": 1.81, "C152–Si167": 2.04}, "broken_bonds_angstrom": {"Si118–C136": 3.26, "Si126–C152": 2.96, "Si135–C136": 4.0, "C136–Si139": 3.69, "Si167–O209": 5.02}}, {"eV_higher": 1.81, "net_spin_moment_mu_B": 0, "new_bonds_angstrom": {"C134–C136": 1.51, "C136–C152": 1.49, "C136–O209": 1.34}, "broken_bonds_angstrom": {"Si118–C136": 3.6, "Si135–C136": 3.76, "C136–Si139": 3.65}}, {"eV_higher": 1.86, "net_spin_moment_mu_B": 0, "new_bonds_angstrom": {"C134–C136": 1.52, "C134–C152": 1.49, "C134–O209": 1.32}, "broken_bonds_angstrom": {"Si117–C134": 3.54, "Si132–C134": 3.82, "C134–Si146": 3.44}}]}}, {"charge": "+1", "formation_energy_eV": {"HSE06": 4.15, "HISS": 4.25, "r²SCAN": 4.37}, "in_HSE06": {"net_spin_moment_mu_B": 1, "atoms": [{"atom": "O209", "bonds_angstrom": {"Si139": 1.794, "Si118": 1.806, "Si135": 1.842}, "bond_angles_degrees": [114.7, 116.3, 119.6], "iao_charge": -0.79, "iao_charge_in_the_clean_stack": -0.89}, {"atom": "C152", "bonds_angstrom": {"C136": 1.55, "Si157": 1.913, "Si126": 1.92, "Si158": 1.935}, "bond_angles_degrees": [92.2, 104.5, 106.4, 108.0, 120.5, 121.9], "iao_charge": -0.78, "iao_charge_in_the_clean_stack": -1.11}, {"atom": "C136", "bonds_angstrom": {"C152": 1.55, "C134": 1.594, "Si167": 2.059}, "bond_angles_degrees": [108.8, 115.2, 121.0], "iao_charge": -0.3, "iao_charge_in_the_clean_stack": -1.08}, {"atom": "C134", "bonds_angstrom": {"C136": 1.594, "Si146": 1.88, "Si117": 1.931, "Si132": 1.971}, "bond_angles_degrees": [90.0, 99.0, 106.6, 107.8, 123.1, 127.5], "iao_charge": -0.77, "iao_charge_in_the_clean_stack": -1.09}, {"atom": "Si118", "bonds_angstrom": {"O209": 1.806, "C104": 1.844, "C98": 1.844, "C120": 1.864}, "bond_angles_degrees": [100.4, 109.9, 109.9, 110.5, 112.8, 113.0], "iao_charge": 1.22, "iao_charge_in_the_clean_stack": 1.06}, {"atom": "Si135", "bonds_angstrom": {"O209": 1.842, "C138": 1.858, "C116": 1.878, "C150": 1.889}, "bond_angles_degrees": [101.2, 105.4, 108.5, 111.5, 112.0, 117.7], "iao_charge": 1.19, "iao_charge_in_the_clean_stack": 1.04}, {"atom": "Si139", "bonds_angstrom": {"O228": 1.616, "O209": 1.794, "C140": 1.838, "C130": 1.845}, "bond_angles_degrees": [100.0, 102.1, 111.9, 113.3, 113.9, 114.6], "iao_charge": 1.43, "iao_charge_in_the_clean_stack": 1.28}, {"atom": "Si167", "bonds_angstrom": {"O203": 1.637, "O246": 1.642, "O254": 1.651, "C136": 2.059}, "bond_angles_degrees": [91.4, 96.3, 100.4, 111.5, 113.1, 142.2], "iao_charge": 1.6, "iao_charge_in_the_clean_stack": 1.79}], "distances_across_the_defect_angstrom": {"C152–C136": 1.55, "C136–C134": 1.59, "C152–C134": 2.74, "O209–C136": 3.08, "O209–C134": 3.29, "O209–C152": 3.36}, "new_bonds_angstrom": {"Si118–O209": 1.81, "C134–C136": 1.59, "Si135–O209": 1.84, "C136–C152": 1.55, "C136–Si167": 2.06, "Si139–O209": 1.79}, "broken_bonds_angstrom": {"Si118–C136": 3.87, "Si135–C136": 3.86, "C136–Si139": 3.82, "Si167–O209": 4.87}, "largest_move_of_a_host_atom_angstrom": {"within 5 Å": 3.47, "beyond": 0.26}, "hirshfeld_spins": {"C136": 0.54}, "hyperfine_couplings_MHz": [{"atom": "C136", "isotope": "C-13", "isotropic": 149.1, "principal_values": [83.6, 86.3, 277.6]}, {"atom": "Si157", "isotope": "Si-29", "isotropic": -56.1, "principal_values": [-65.0, -52.5, -50.8]}, {"atom": "Si167", "isotope": "Si-29", "isotropic": 49.5, "principal_values": [43.0, 49.3, 56.3]}, {"atom": "Si146", "isotope": "Si-29", "isotropic": -51.1, "principal_values": [-56.2, -49.2, -47.8]}], "localised_orbitals": [{"eV": 0.43, "spin": "up", "filling": 1.0, "share_on_the_near_atoms": 0.79, "largest_shares": {"C136": 0.4, "C152": 0.09, "C134": 0.09}}, {"eV": 2.68, "spin": "down", "filling": 0.0, "share_on_the_near_atoms": 0.73, "largest_shares": {"C136": 0.37}}], "included_correction_for_periodic_images_eV": 0.1, "near_atoms_angstrom": {"C136": [-0.64, 0.32, 0.33], "C134": [-1.43, -0.51, -0.78], "C152": [-0.08, 1.73, 0.01], "O209": [1.83, -0.79, -1.14], "Si167": [-1.53, 0.36, 2.18], "Si158": [1.51, 2.37, 0.92], "Si126": [0.01, 2.41, -1.78], "Si117": [-1.47, -0.02, -2.65], "O210": [-0.5, -2.72, 1.27], "Si132": [-1.51, -2.47, -0.98], "Si146": [-3.07, 0.05, -0.04], "Si139": [3.13, -0.07, -0.13], "C150": [-0.03, -3.14, -0.05], "Si157": [-1.6, 2.6, 0.78], "Si135": [1.57, -2.6, -0.89], "O228": [2.8, -0.78, 1.29], "Si118": [1.61, -0.08, -2.79], "O254": [-2.92, -0.29, 1.58], "O246": [-1.63, 2.0, 2.29], "C140": [3.06, 1.76, -0.02], "C120": [1.57, 1.78, -2.67], "C104": [0.05, -0.69, -3.56], "O203": [-1.26, -0.02, 3.75], "C138": [3.07, -3.19, 0.02], "C116": [1.55, -3.21, -2.67], "C130": [4.65, -0.7, -0.96], "C98": [3.13, -0.7, -3.63]}}, "change of HSE06's formation energy in a cell of twice the area, eV": 0.0, "higher_forms_without_the_electronic_search": {"HSE06": [{"eV_higher": 0.12, "net_spin_moment_mu_B": 1, "new_bonds_angstrom": {"Si117–C136": 2.01, "Si118–O209": 1.78, "Si132–C136": 2.09, "C134–C136": 1.39, "C134–C152": 1.41, "Si135–O209": 1.9, "C136–Si146": 1.94, "Si139–O209": 1.77, "Si167–O210": 1.66}, "broken_bonds_angstrom": {"Si117–C134": 2.53, "Si118–C136": 3.69, "Si132–C134": 3.16, "C134–Si146": 2.76, "Si135–C136": 3.75, "C136–Si139": 4.63, "C150–O210": 3.03, "Si167–O209": 5.34}}], "r²SCAN": [{"eV_higher": 0.2, "net_spin_moment_mu_B": 1, "new_bonds_angstrom": {"Si118–O209": 1.81, "C134–C136": 1.61, "Si135–O209": 1.84, "C136–C152": 1.56, "C136–Si167": 2.07, "Si139–O209": 1.8}, "broken_bonds_angstrom": {"Si118–C136": 3.86, "Si135–C136": 3.84, "C136–Si139": 3.8, "Si167–O209": 4.86}}, {"eV_higher": 0.27, "net_spin_moment_mu_B": 1, "new_bonds_angstrom": {"Si117–C136": 1.93, "Si118–O209": 1.8, "Si132–C136": 1.99, "C134–C136": 1.49, "C134–C152": 1.48, "C134–Si167": 2.23, "Si135–O209": 1.85, "C136–Si146": 1.99, "Si139–O209": 1.8, "Si167–O210": 1.77}, "broken_bonds_angstrom": {"Si117–C134": 3.01, "Si118–C136": 3.64, "Si132–C134": 3.09, "C134–Si146": 2.46, "Si135–C136": 3.72, "C136–Si139": 4.58, "C150–O210": 2.89, "Si167–O209": 4.81}}, {"eV_higher": 2.1, "net_spin_moment_mu_B": 1, "new_bonds_angstrom": {"C134–C136": 1.57, "C136–C152": 1.55, "C136–O209": 1.4}, "broken_bonds_angstrom": {"Si118–C136": 3.51, "Si135–C136": 3.65, "C136–Si139": 3.53}}, {"eV_higher": 2.16, "net_spin_moment_mu_B": 1, "new_bonds_angstrom": {"Si126–Si157": 2.6, "C134–C152": 1.51, "C136–C152": 1.52, "C152–O209": 1.32}, "broken_bonds_angstrom": {"Si126–C152": 3.3, "C152–Si157": 3.35, "C152–Si158": 3.68}}, {"eV_higher": 2.19, "net_spin_moment_mu_B": 1, "new_bonds_angstrom": {"Si117–Si146": 2.63, "C134–C136": 1.52, "C134–C152": 1.49, "C134–O209": 1.32}, "broken_bonds_angstrom": {"Si117–C134": 3.48, "Si132–C134": 3.8, "C134–Si146": 3.37}}, {"eV_higher": 3.5, "net_spin_moment_mu_B": 1, "new_bonds_angstrom": {"C152–O209": 1.53}}, {"eV_higher": 4.01, "net_spin_moment_mu_B": 1, "new_bonds_angstrom": {"C133–C134": 1.8, "Si146–O209": 1.82, "C152–O209": 1.58}, "broken_bonds_angstrom": {"C133–Si146": 2.61}}]}}, {"charge": "0", "formation_energy_eV": {"HSE06": 5.74, "HISS": 6.28, "r²SCAN": 5.52}, "in_HSE06": {"net_spin_moment_mu_B": 0, "atoms": [{"atom": "O209", "bonds_angstrom": {"Si118": 1.767, "Si139": 1.772, "Si135": 1.932}, "bond_angles_degrees": [114.5, 116.9, 119.0], "iao_charge": -0.8, "iao_charge_in_the_clean_stack": -0.89}, {"atom": "C152", "bonds_angstrom": {"C134": 1.48, "Si126": 1.935, "Si158": 1.972, "Si157": 2.006}, "bond_angles_degrees": [90.9, 101.6, 105.5, 108.4, 120.9, 124.9], "iao_charge": -0.74, "iao_charge_in_the_clean_stack": -1.11}, {"atom": "C136", "bonds_angstrom": {"C134": 1.479, "Si117": 1.921, "Si146": 1.978, "Si132": 2.026}, "bond_angles_degrees": [88.1, 103.1, 107.1, 107.1, 122.8, 124.8], "iao_charge": -0.72, "iao_charge_in_the_clean_stack": -1.08}, {"atom": "C134", "bonds_angstrom": {"C136": 1.479, "C152": 1.48, "Si167": 2.247}, "bond_angles_degrees": [110.0, 117.1, 126.1], "iao_charge": -0.09, "iao_charge_in_the_clean_stack": -1.09}, {"atom": "Si117", "bonds_angstrom": {"C119": 1.869, "C104": 1.895, "C102": 1.898, "C136": 1.921}, "bond_angles_degrees": [105.6, 107.6, 108.3, 109.9, 111.4, 114.0], "iao_charge": 1.03, "iao_charge_in_the_clean_stack": 1.07}, {"atom": "Si118", "bonds_angstrom": {"O209": 1.767, "C104": 1.846, "C98": 1.849, "C120": 1.868}, "bond_angles_degrees": [101.0, 109.4, 110.4, 110.5, 112.2, 113.2], "iao_charge": 1.23, "iao_charge_in_the_clean_stack": 1.06}, {"atom": "Si132", "bonds_angstrom": {"C150": 1.796, "C144": 1.894, "C115": 1.941, "C136": 2.026}, "bond_angles_degrees": [106.2, 108.0, 110.2, 110.2, 110.5, 111.6], "iao_charge": 1.05, "iao_charge_in_the_clean_stack": 1.06}, {"atom": "Si146", "bonds_angstrom": {"O254": 1.622, "C133": 1.869, "C148": 1.876, "C136": 1.978}, "bond_angles_degrees": [104.5, 105.8, 108.7, 109.0, 113.3, 115.0], "iao_charge": 1.3, "iao_charge_in_the_clean_stack": 1.28}], "distances_across_the_defect_angstrom": {"C136–C134": 1.48, "C152–C134": 1.48, "C152–C136": 2.64, "O209–C134": 3.08, "O209–C136": 3.26, "O209–C152": 3.31}, "new_bonds_angstrom": {"Si117–C136": 1.92, "Si118–O209": 1.77, "Si132–C136": 2.03, "C134–C136": 1.48, "C134–C152": 1.48, "C134–Si167": 2.25, "Si135–O209": 1.93, "C136–Si146": 1.98, "Si139–O209": 1.77, "Si167–O210": 1.73}, "broken_bonds_angstrom": {"Si117–C134": 2.99, "Si118–C136": 3.63, "Si132–C134": 3.12, "C134–Si146": 2.43, "Si135–C136": 3.69, "C136–Si139": 4.55, "C150–O210": 2.9, "Si167–O209": 4.85}, "largest_move_of_a_host_atom_angstrom": {"within 5 Å": 3.51, "beyond": 0.67}, "localised_orbitals": [{"eV": -0.12, "spin": "both", "filling": 1.0, "share_on_the_near_atoms": 0.52, "largest_shares": {"C134": 0.17, "C136": 0.08, "C152": 0.06, "Si167": 0.04}}, {"eV": 0.78, "spin": "both", "filling": 1.0, "share_on_the_near_atoms": 0.63, "largest_shares": {"C150": 0.53}}, {"eV": 2.68, "spin": "both", "filling": 0.0, "share_on_the_near_atoms": 0.79, "largest_shares": {"C134": 0.39, "C136": 0.07, "C152": 0.07}}], "included_correction_for_periodic_images_eV": -0.01, "near_atoms_angstrom": {"C134": [-0.67, 0.34, 0.17], "C152": [-0.06, 1.67, -0.06], "C136": [-1.38, -0.48, -0.84], "O209": [1.85, -0.78, -1.21], "Si167": [-1.52, -0.07, 2.21], "O210": [-1.12, -1.73, 2.01], "Si158": [1.52, 2.36, 0.9], "Si132": [-1.39, -2.51, -0.88], "Si126": [0.04, 2.42, -1.84], "Si117": [-1.44, -0.01, -2.7], "Si146": [-3.08, 0.1, -0.03], "O228": [2.72, -0.79, 1.23], "Si139": [3.11, -0.09, -0.18], "Si157": [-1.56, 2.56, 0.93], "C150": [0.11, -3.2, -0.18], "O246": [-1.49, 1.7, 2.28], "Si118": [1.65, -0.08, -2.82], "Si135": [1.58, -2.68, -0.98], "O254": [-3.05, -0.26, 1.55], "C120": [1.6, 1.78, -2.71], "C119": [-1.49, 1.86, -2.74], "C148": [-3.06, 1.97, -0.09], "C104": [0.09, -0.68, -3.6], "C144": [-2.92, -3.16, 0.04], "C115": [-1.48, -3.14, -2.71], "C133": [-4.5, -0.65, -0.99], "C102": [-2.97, -0.67, -3.61], "C98": [3.17, -0.7, -3.66]}}, "change of HSE06's formation energy in a cell of twice the area, eV": -0.03, "higher_forms_without_the_electronic_search": {"HSE06": [{"eV_higher": 0.18, "net_spin_moment_mu_B": 2, "new_bonds_angstrom": {"Si117–C136": 1.91, "Si118–O209": 1.78, "Si132–C136": 2.0, "C134–C136": 1.48, "C134–C152": 1.48, "Si135–O209": 1.9, "C136–Si146": 1.91, "Si139–O209": 1.77, "Si167–O210": 1.67}, "broken_bonds_angstrom": {"Si117–C134": 2.69, "Si118–C136": 3.65, "Si132–C134": 3.07, "C134–Si146": 2.73, "Si135–C136": 3.72, "C136–Si139": 4.65, "C150–O210": 3.02, "Si167–O209": 5.31}}], "r²SCAN": [{"eV_higher": 0.07, "net_spin_moment_mu_B": 2, "new_bonds_angstrom": {"Si117–C136": 1.91, "Si118–O209": 1.78, "Si132–C136": 2.0, "C134–C136": 1.49, "C134–C152": 1.49, "Si135–O209": 1.9, "C136–Si146": 1.91, "Si139–O209": 1.77, "Si167–O210": 1.67}, "broken_bonds_angstrom": {"Si117–C134": 2.71, "Si118–C136": 3.66, "Si132–C134": 3.07, "C134–Si146": 2.73, "Si135–C136": 3.72, "C136–Si139": 4.65, "C150–O210": 3.03, "Si167–O209": 5.32}}, {"eV_higher": 0.18, "net_spin_moment_mu_B": 0, "new_bonds_angstrom": {"Si117–C136": 1.97, "Si118–O209": 1.8, "Si132–C136": 2.05, "C134–C136": 1.46, "C134–C152": 1.48, "Si135–O209": 1.85, "C136–Si146": 1.91, "Si139–O209": 1.76, "Si167–O210": 1.66}, "broken_bonds_angstrom": {"Si117–C134": 2.31, "Si118–C136": 3.52, "Si132–C134": 3.14, "C134–Si146": 2.92, "Si135–C136": 3.75, "C136–Si139": 4.66, "C150–O210": 3.02, "Si167–O209": 5.35}}, {"eV_higher": 1.03, "net_spin_moment_mu_B": 0, "new_bonds_angstrom": {"Si118–O209": 1.8, "C134–C136": 1.65, "Si135–O209": 1.84, "C136–C152": 1.59, "C136–Si167": 1.92, "Si139–O209": 1.8}, "broken_bonds_angstrom": {"Si118–C136": 3.95, "Si135–C136": 3.92, "C136–Si139": 3.89, "Si167–O209": 4.82}}, {"eV_higher": 1.85, "net_spin_moment_mu_B": 0, "new_bonds_angstrom": {"Si118–O209": 1.81, "Si135–O209": 1.85, "C136–C152": 1.39, "C136–Si158": 1.84, "C136–Si167": 2.0, "Si139–O209": 1.8}, "broken_bonds_angstrom": {"Si118–C136": 4.38, "Si135–C136": 4.59, "C136–Si139": 3.43, "C152–Si158": 2.43, "Si167–O209": 4.9}}, {"eV_higher": 2.1, "net_spin_moment_mu_B": 0, "new_bonds_angstrom": {"Si117–C136": 1.79, "Si118–O209": 1.78, "Si132–C136": 1.78, "C134–C150": 1.44, "C134–O210": 1.32, "Si135–O209": 1.84, "C136–Si146": 1.77, "Si139–O209": 1.82}, "broken_bonds_angstrom": {"Si117–C134": 4.92, "Si118–C136": 3.74, "Si132–C134": 2.86, "C134–Si146": 4.41, "Si135–C136": 3.75, "C136–Si139": 4.82, "C150–O210": 2.34, "Si167–O209": 5.72}}, {"eV_higher": 2.25, "net_spin_moment_mu_B": 0, "new_bonds_angstrom": {"Si118–O209": 1.8, "Si135–O209": 1.86, "C136–C152": 1.36, "C136–Si157": 1.86, "C136–Si167": 1.84, "Si139–O209": 1.8}, "broken_bonds_angstrom": {"Si118–C136": 4.59, "Si135–C136": 4.81, "C136–Si139": 4.15, "C152–Si157": 2.43, "Si167–O209": 5.19}}, {"eV_higher": 2.31, "net_spin_moment_mu_B": 2, "new_bonds_angstrom": {"C152–O209": 1.53}}, {"eV_higher": 2.45, "net_spin_moment_mu_B": 2, "new_bonds_angstrom": {"Si118–Si139": 2.58, "C134–C136": 1.57, "C136–C152": 1.55, "C136–O209": 1.4}, "broken_bonds_angstrom": {"Si118–C136": 3.45, "Si135–C136": 3.62, "C136–Si139": 3.45}}, {"eV_higher": 2.56, "net_spin_moment_mu_B": 2, "new_bonds_angstrom": {"Si126–Si157": 2.55, "C134–C152": 1.55, "C136–C152": 1.55, "C152–O209": 1.4}, "broken_bonds_angstrom": {"Si126–C152": 3.14, "C152–Si157": 3.26, "C152–Si158": 3.57}}, {"eV_higher": 2.68, "net_spin_moment_mu_B": 0, "new_bonds_angstrom": {"C152–O209": 1.52}}]}}, {"charge": "−1", "formation_energy_eV": {"HSE06": 8.0, "HISS": 8.82, "r²SCAN": 7.33}, "in_HSE06": {"net_spin_moment_mu_B": 1, "atoms": [{"atom": "O209", "bonds_angstrom": {"Si118": 1.759, "Si139": 1.769, "Si135": 1.929}, "bond_angles_degrees": [114.8, 117.1, 119.2], "iao_charge": -0.8, "iao_charge_in_the_clean_stack": -0.89}, {"atom": "C152", "bonds_angstrom": {"C134": 1.556, "Si126": 1.907, "Si158": 1.921, "Si157": 1.928}, "bond_angles_degrees": [91.7, 105.0, 105.7, 108.5, 121.1, 121.8], "iao_charge": -0.79, "iao_charge_in_the_clean_stack": -1.11}, {"atom": "C136", "bonds_angstrom": {"C134": 1.569, "Si117": 1.891, "Si146": 1.899, "Si132": 1.972}, "bond_angles_degrees": [88.9, 103.4, 106.9, 109.9, 122.2, 123.1], "iao_charge": -0.77, "iao_charge_in_the_clean_stack": -1.08}, {"atom": "C134", "bonds_angstrom": {"C152": 1.556, "C136": 1.569, "Si167": 2.075}, "bond_angles_degrees": [109.7, 117.3, 122.3], "iao_charge": -0.32, "iao_charge_in_the_clean_stack": -1.09}, {"atom": "Si117", "bonds_angstrom": {"C119": 1.875, "C136": 1.891, "C102": 1.911, "C104": 1.912}, "bond_angles_degrees": [106.1, 107.4, 107.7, 110.0, 111.5, 114.0], "iao_charge": 1.04, "iao_charge_in_the_clean_stack": 1.07}, {"atom": "Si118", "bonds_angstrom": {"O209": 1.759, "C104": 1.847, "C98": 1.856, "C120": 1.867}, "bond_angles_degrees": [100.7, 109.5, 110.6, 110.8, 112.1, 112.9], "iao_charge": 1.23, "iao_charge_in_the_clean_stack": 1.06}, {"atom": "Si132", "bonds_angstrom": {"C150": 1.801, "C144": 1.909, "C115": 1.958, "C136": 1.972}, "bond_angles_degrees": [105.3, 106.6, 109.4, 110.1, 111.8, 113.4], "iao_charge": 1.04, "iao_charge_in_the_clean_stack": 1.06}, {"atom": "Si146", "bonds_angstrom": {"O254": 1.63, "C148": 1.884, "C133": 1.892, "C136": 1.899}, "bond_angles_degrees": [103.3, 108.2, 109.5, 110.3, 112.4, 112.8], "iao_charge": 1.29, "iao_charge_in_the_clean_stack": 1.28}], "distances_across_the_defect_angstrom": {"C152–C134": 1.56, "C136–C134": 1.57, "C152–C136": 2.74, "O209–C134": 3.09, "O209–C136": 3.3, "O209–C152": 3.38}, "new_bonds_angstrom": {"Si117–C136": 1.89, "Si118–O209": 1.76, "Si132–C136": 1.97, "C134–C136": 1.57, "C134–C152": 1.56, "C134–Si167": 2.07, "Si135–O209": 1.93, "C136–Si146": 1.9, "Si139–O209": 1.77, "Si167–O210": 1.75}, "broken_bonds_angstrom": {"Si117–C134": 3.05, "Si118–C136": 3.67, "Si132–C134": 3.11, "C134–Si146": 2.44, "Si135–C136": 3.7, "C136–Si139": 4.59, "C150–O210": 2.91, "Si167–O209": 4.78}, "largest_move_of_a_host_atom_angstrom": {"within 5 Å": 3.52, "beyond": 0.7}, "hirshfeld_spins": {"C134": 0.54}, "hyperfine_couplings_MHz": [{"atom": "C134", "isotope": "C-13", "isotropic": 139.7, "principal_values": [74.3, 76.1, 268.7]}, {"atom": "Si157", "isotope": "Si-29", "isotropic": -57.4, "principal_values": [-64.9, -54.4, -52.9]}, {"atom": "Si158", "isotope": "Si-29", "isotropic": -47.1, "principal_values": [-54.4, -43.7, -43.2]}, {"atom": "Si146", "isotope": "Si-29", "isotropic": -47.7, "principal_values": [-53.8, -45.7, -43.7]}], "localised_orbitals": [{"eV": 0.31, "spin": "down", "filling": 1.0, "share_on_the_near_atoms": 0.58, "largest_shares": {"C134": 0.17, "C136": 0.07, "O246": 0.07, "C152": 0.06}}, {"eV": 1.35, "spin": "up", "filling": 1.0, "share_on_the_near_atoms": 0.63, "largest_shares": {"C150": 0.53}}, {"eV": 1.36, "spin": "down", "filling": 1.0, "share_on_the_near_atoms": 0.63, "largest_shares": {"C150": 0.53}}, {"eV": 1.9, "spin": "up", "filling": 1.0, "share_on_the_near_atoms": 0.81, "largest_shares": {"C134": 0.43, "C136": 0.08, "C152": 0.08}}], "included_correction_for_periodic_images_eV": 0.12, "near_atoms_angstrom": {"C134": [-0.64, 0.3, 0.26], "C136": [-1.42, -0.51, -0.83], "C152": [-0.06, 1.72, -0.02], "O209": [1.85, -0.79, -1.21], "Si167": [-1.49, -0.03, 2.12], "O210": [-1.14, -1.75, 2.0], "Si158": [1.51, 2.37, 0.88], "Si132": [-1.39, -2.48, -0.88], "Si126": [0.03, 2.42, -1.79], "Si117": [-1.45, -0.02, -2.66], "Si146": [-3.05, 0.09, -0.07], "O228": [2.74, -0.78, 1.23], "Si139": [3.11, -0.09, -0.18], "Si157": [-1.54, 2.57, 0.9], "C150": [0.11, -3.2, -0.18], "Si118": [1.64, -0.08, -2.81], "O246": [-1.53, 1.75, 2.28], "Si135": [1.57, -2.68, -0.97], "O254": [-3.06, -0.25, 1.53], "C120": [1.6, 1.78, -2.7], "C119": [-1.49, 1.85, -2.73], "C148": [-3.06, 1.97, -0.11], "C104": [0.08, -0.69, -3.59], "C144": [-2.93, -3.16, 0.02], "C115": [-1.48, -3.16, -2.72], "C133": [-4.52, -0.66, -0.99], "C102": [-2.98, -0.68, -3.61], "C98": [3.16, -0.7, -3.66]}}, "change of HSE06's formation energy in a cell of twice the area, eV": -0.02, "higher_forms_without_the_electronic_search": {"r²SCAN": [{"eV_higher": 0.31, "net_spin_moment_mu_B": 1, "new_bonds_angstrom": {"Si117–C136": 1.89, "Si118–C134": 2.18, "Si118–O209": 1.84, "Si132–C136": 1.99, "C134–C136": 1.56, "C134–C152": 1.56, "Si135–O209": 1.79, "C136–Si146": 1.9, "Si139–O209": 1.74, "Si167–O210": 1.66}, "broken_bonds_angstrom": {"Si117–C134": 2.37, "Si118–C136": 3.18, "Si132–C134": 3.12, "C134–Si146": 3.01, "Si135–C136": 3.71, "C136–Si139": 4.68, "C150–O210": 2.98, "Si167–O209": 5.31}}, {"eV_higher": 1.78, "net_spin_moment_mu_B": 1, "new_bonds_angstrom": {"C152–O209": 1.52}}, {"eV_higher": 2.15, "net_spin_moment_mu_B": 1}, {"eV_higher": 2.19, "net_spin_moment_mu_B": 1}, {"eV_higher": 2.26, "net_spin_moment_mu_B": 3}, {"eV_higher": 2.7, "net_spin_moment_mu_B": 1, "new_bonds_angstrom": {"C133–C134": 1.8, "Si146–O209": 1.71}, "broken_bonds_angstrom": {"C133–Si146": 2.57}}, {"eV_higher": 2.99, "net_spin_moment_mu_B": 1, "new_bonds_angstrom": {"Si118–Si139": 2.42, "C134–C136": 1.57, "C136–C152": 1.55, "C136–O209": 1.41}, "broken_bonds_angstrom": {"Si118–C136": 3.37, "Si135–C136": 3.56, "C136–Si139": 3.47}}]}}, {"charge": "−2", "formation_energy_eV": {"HSE06": 11.73, "HISS": 13.03, "r²SCAN": 10.71}, "in_HSE06": {"net_spin_moment_mu_B": 0, "atoms": [{"atom": "O209", "bonds_angstrom": {"Si139": 1.718, "Si135": 1.772, "Si118": 1.85}, "bond_angles_degrees": [114.5, 119.6, 125.7], "iao_charge": -0.82, "iao_charge_in_the_clean_stack": -0.89}, {"atom": "C152", "bonds_angstrom": {"C134": 1.583, "Si126": 1.843, "Si157": 1.864, "Si158": 1.897}, "bond_angles_degrees": [82.9, 103.9, 109.4, 111.9, 119.2, 126.8], "iao_charge": -0.82, "iao_charge_in_the_clean_stack": -1.11}, {"atom": "C136", "bonds_angstrom": {"C134": 1.586, "Si117": 1.859, "Si146": 1.871, "Si132": 1.962}, "bond_angles_degrees": [81.0, 106.4, 107.3, 108.8, 121.3, 124.6], "iao_charge": -0.78, "iao_charge_in_the_clean_stack": -1.08}, {"atom": "C134", "bonds_angstrom": {"C152": 1.583, "C136": 1.586, "Si118": 1.916}, "bond_angles_degrees": [116.8, 117.8, 124.0], "iao_charge": -0.61, "iao_charge_in_the_clean_stack": -1.09}, {"atom": "C98", "bonds_angstrom": {"Si77": 1.837, "Si109": 1.841, "Si97": 1.856}, "bond_angles_degrees": [108.6, 108.6, 108.9], "iao_charge": -1.12, "iao_charge_in_the_clean_stack": -1.06}, {"atom": "Si118", "bonds_angstrom": {"O209": 1.85, "C104": 1.873, "C120": 1.885, "C134": 1.916}, "bond_angles_degrees": [87.0, 96.0, 96.8, 112.5, 121.4, 125.2], "iao_charge": 1.13, "iao_charge_in_the_clean_stack": 1.06}, {"atom": "Si132", "bonds_angstrom": {"C150": 1.814, "C144": 1.923, "C115": 1.924, "C136": 1.962}, "bond_angles_degrees": [104.9, 107.0, 110.1, 110.1, 110.8, 113.6], "iao_charge": 1.02, "iao_charge_in_the_clean_stack": 1.06}, {"atom": "Si146", "bonds_angstrom": {"O254": 1.677, "C136": 1.871, "C133": 1.879, "C148": 1.879}, "bond_angles_degrees": [101.8, 107.7, 108.8, 109.8, 111.7, 116.8], "iao_charge": 1.24, "iao_charge_in_the_clean_stack": 1.28}], "distances_across_the_defect_angstrom": {"C152–C134": 1.58, "C136–C134": 1.59, "O209–C134": 2.59, "C152–C136": 2.8, "O209–C136": 3.51, "O209–C152": 3.56}, "new_bonds_angstrom": {"Si117–C136": 1.86, "Si118–C134": 1.92, "Si118–O209": 1.85, "Si132–C136": 1.96, "C134–C136": 1.59, "C134–C152": 1.58, "Si135–O209": 1.77, "C136–Si146": 1.87, "Si139–O209": 1.72, "Si167–O210": 1.66}, "broken_bonds_angstrom": {"C98–Si118": 2.4, "Si118–C136": 3.0, "Si132–C134": 3.15, "C134–Si146": 3.02, "Si135–C136": 3.71, "C136–Si139": 4.69, "C150–O210": 2.97, "Si167–O209": 5.33}, "largest_move_of_a_host_atom_angstrom": {"within 5 Å": 3.64, "beyond": 0.52}, "localised_orbitals": [{"eV": 1.46, "spin": "both", "filling": 1.0, "share_on_the_near_atoms": 0.63, "largest_shares": {"C150": 0.49}}, {"eV": 2.96, "spin": "both", "filling": 1.0, "share_on_the_near_atoms": 0.75, "largest_shares": {"C134": 0.39, "C136": 0.06}}], "included_correction_for_periodic_images_eV": 0.27, "near_atoms_angstrom": {"C134": [-0.09, 0.4, -0.98], "C136": [-1.38, -0.52, -0.94], "C152": [0.05, 1.76, -0.19], "O209": [2.09, -0.99, -1.12], "Si118": [1.2, 0.06, -2.35], "O246": [-1.28, 1.37, 2.09], "O210": [-1.08, -1.62, 2.09], "Si157": [-1.4, 2.4, 0.78], "Si158": [1.56, 2.36, 0.79], "Si146": [-2.96, 0.05, -0.11], "Si132": [-1.35, -2.48, -0.95], "Si167": [-1.77, -0.16, 2.46], "Si117": [-1.49, 0.04, -2.71], "Si126": [0.01, 2.49, -1.89], "C150": [0.11, -3.19, -0.13], "Si139": [3.22, -0.15, -0.14], "Si135": [1.62, -2.69, -0.92], "O228": [2.92, -0.79, 1.32], "O254": [-3.11, -0.29, 1.53], "C148": [-3.0, 1.93, -0.11], "C120": [1.59, 1.87, -2.72], "C104": [0.02, -0.68, -3.6], "C144": [-2.85, -3.18, 0.02], "C115": [-1.48, -3.16, -2.75], "C133": [-4.44, -0.68, -0.99], "C98": [3.12, -0.67, -3.6], "Si97": [3.13, -2.52, -3.62], "Si109": [4.65, -0.08, -2.76], "Si77": [3.13, -0.06, -5.33]}}, "change of HSE06's formation energy in a cell of twice the area, eV": -0.26, "higher_forms_without_the_electronic_search": {"HSE06": [{"eV_higher": 0.85, "net_spin_moment_mu_B": 2}], "r²SCAN": [{"eV_higher": 0.54, "net_spin_moment_mu_B": 2}, {"eV_higher": 0.72, "net_spin_moment_mu_B": 0, "new_bonds_angstrom": {"C152–O209": 1.52}}, {"eV_higher": 1.09, "net_spin_moment_mu_B": 2, "new_bonds_angstrom": {"Si157–O209": 1.85}}, {"eV_higher": 1.14, "net_spin_moment_mu_B": 0}, {"eV_higher": 1.19, "net_spin_moment_mu_B": 0, "new_bonds_angstrom": {"Si146–C152": 2.01, "Si166–O209": 1.77}, "broken_bonds_angstrom": {"C133–Si146": 3.56}}, {"eV_higher": 1.71, "net_spin_moment_mu_B": 0, "new_bonds_angstrom": {"C133–C134": 1.8, "Si146–O209": 1.7}, "broken_bonds_angstrom": {"C133–Si146": 2.6}}]}}, {"charge": "−3", "formation_energy_eV": {"HSE06": 15.51, "HISS": 17.11, "r²SCAN": 13.92}, "in_HSE06": {"net_spin_moment_mu_B": 1, "atoms": [{"atom": "O209", "bonds_angstrom": {"Si167": 1.599, "Si166": 1.755}, "bond_angles_degrees": [122.8], "iao_charge": -0.93, "iao_charge_in_the_clean_stack": -0.89}, {"atom": "C152", "bonds_angstrom": {"Si157": 1.869, "Si126": 1.896, "Si158": 1.945, "Si146": 2.012}, "bond_angles_degrees": [78.1, 105.9, 106.1, 106.4, 112.7, 142.5], "iao_charge": -1.1, "iao_charge_in_the_clean_stack": -1.11}, {"atom": "C136", "bonds_angstrom": {"Si118": 1.774, "Si139": 1.786, "Si135": 1.789}, "bond_angles_degrees": [111.7, 113.4, 115.0], "iao_charge": -1.19, "iao_charge_in_the_clean_stack": -1.08}, {"atom": "C134", "bonds_angstrom": {"Si146": 1.77, "Si117": 1.791, "Si132": 1.805}, "bond_angles_degrees": [113.5, 113.6, 132.4], "iao_charge": -1.03, "iao_charge_in_the_clean_stack": -1.09}, {"atom": "C133", "bonds_angstrom": {"Si110": 1.781, "Si145": 1.796, "Si131": 1.803}, "bond_angles_degrees": [109.2, 113.0, 116.8], "iao_charge": -1.11, "iao_charge_in_the_clean_stack": -1.09}, {"atom": "Si146", "bonds_angstrom": {"O254": 1.644, "C134": 1.77, "C148": 1.963, "C152": 2.012}, "bond_angles_degrees": [87.7, 107.9, 108.6, 113.9, 115.8, 120.0], "iao_charge": 1.3, "iao_charge_in_the_clean_stack": 1.28}], "distances_across_the_defect_angstrom": {"C136–C134": 3.27, "C152–C134": 3.28, "C152–C136": 3.34, "O209–C152": 3.41, "O209–C136": 4.34, "O209–C134": 4.91}, "new_bonds_angstrom": {"Si146–C152": 2.01, "Si166–O209": 1.76}, "broken_bonds_angstrom": {"C133–Si146": 3.56}, "largest_move_of_a_host_atom_angstrom": {"within 5 Å": 1.82, "beyond": 0.69}, "hirshfeld_spins": {"C134": 0.33, "C133": 0.23, "C136": 0.1}, "hyperfine_couplings_MHz": [{"atom": "C133", "isotope": "C-13", "isotropic": 94.8, "principal_values": [68.8, 69.0, 146.6]}, {"atom": "C134", "isotope": "C-13", "isotropic": 45.0, "principal_values": [4.2, 4.3, 126.4]}, {"atom": "C136", "isotope": "C-13", "isotropic": 37.7, "principal_values": [25.7, 25.7, 61.8]}, {"atom": "Si146", "isotope": "Si-29", "isotropic": 25.6, "principal_values": [22.4, 27.2, 27.2]}], "localised_orbitals": [{"eV": 1.65, "spin": "up", "filling": 1.0, "share_on_the_near_atoms": 0.47, "largest_shares": {"C133": 0.22, "C136": 0.22, "C134": 0.1, "C150": 0.04}}, {"eV": 1.83, "spin": "down", "filling": 1.0, "share_on_the_near_atoms": 0.45, "largest_shares": {"C133": 0.19, "C134": 0.17, "C136": 0.1, "C148": 0.06}}, {"eV": 2.27, "spin": "down", "filling": 1.0, "share_on_the_near_atoms": 0.56, "largest_shares": {"C136": 0.34, "C133": 0.16, "C134": 0.06}}, {"eV": 2.31, "spin": "up", "filling": 1.0, "share_on_the_near_atoms": 0.58, "largest_shares": {"C136": 0.29, "C133": 0.16, "C134": 0.15, "C130": 0.05}}, {"eV": 3.71, "spin": "down", "filling": 0.0, "share_on_the_near_atoms": 0.55, "largest_shares": {"C134": 0.31, "C133": 0.21, "C136": 0.1}}], "included_correction_for_periodic_images_eV": 0.9, "near_atoms_angstrom": {"Si146": [-1.5, 0.46, 0.13], "C152": [-0.08, 1.89, 0.05], "C134": [-1.58, -0.77, -1.14], "C136": [1.68, -0.73, -1.05], "O254": [-1.51, -0.15, 1.66], "O210": [-0.47, -2.69, 1.18], "Si126": [0.03, 2.41, -1.76], "Si158": [1.58, 2.46, 0.89], "Si139": [3.08, -0.09, -0.13], "Si167": [-0.85, 0.68, 2.88], "Si135": [1.56, -2.51, -0.91], "Si118": [1.58, -0.1, -2.7], "O209": [0.72, 0.43, 3.03], "Si117": [-1.5, -0.1, -2.8], "Si132": [-1.53, -2.57, -1.09], "C150": [-0.04, -3.19, -0.15], "Si157": [-1.45, 2.76, 0.98], "C148": [-2.83, 1.9, 0.02], "O228": [3.09, -0.74, 1.38], "O246": [-1.29, 2.24, 2.53], "Si166": [1.78, 1.51, 3.91], "C133": [-4.59, -0.78, -1.11], "Si131": [-4.51, -2.58, -0.95], "Si110": [-4.53, -0.12, -2.76], "Si145": [-5.98, -0.16, -0.15]}}, "change of HSE06's formation energy in a cell of twice the area, eV": 0.21, "higher_forms_without_the_electronic_search": {"HSE06": [{"eV_higher": 0.1, "net_spin_moment_mu_B": 1, "new_bonds_angstrom": {"Si166–O209": 1.85}}], "r²SCAN": [{"eV_higher": 0.05, "net_spin_moment_mu_B": 1}]}}, {"charge": "−4", "formation_energy_eV": {"HSE06": 18.99, "HISS": 20.96, "r²SCAN": 16.98}, "in_HSE06": {"net_spin_moment_mu_B": 0, "atoms": [{"atom": "O209", "bonds_angstrom": {"Si167": 1.602, "Si166": 1.746}, "bond_angles_degrees": [123.3], "iao_charge": -0.93, "iao_charge_in_the_clean_stack": -0.89}, {"atom": "C152", "bonds_angstrom": {"Si157": 1.861, "Si126": 1.892, "Si158": 1.934, "Si146": 2.035}, "bond_angles_degrees": [78.7, 104.8, 106.6, 106.9, 112.5, 142.7], "iao_charge": -1.11, "iao_charge_in_the_clean_stack": -1.11}, {"atom": "C136", "bonds_angstrom": {"Si118": 1.76, "Si139": 1.765, "Si135": 1.775}, "bond_angles_degrees": [112.3, 114.2, 115.3], "iao_charge": -1.24, "iao_charge_in_the_clean_stack": -1.08}, {"atom": "C134", "bonds_angstrom": {"Si146": 1.729, "Si117": 1.749, "Si132": 1.764}, "bond_angles_degrees": [113.8, 114.2, 132.0], "iao_charge": -1.24, "iao_charge_in_the_clean_stack": -1.09}, {"atom": "C133", "bonds_angstrom": {"Si110": 1.755, "Si145": 1.757, "Si131": 1.775}, "bond_angles_degrees": [110.2, 114.2, 117.0], "iao_charge": -1.24, "iao_charge_in_the_clean_stack": -1.09}, {"atom": "Si146", "bonds_angstrom": {"O254": 1.656, "C134": 1.729, "C148": 1.991, "C152": 2.035}, "bond_angles_degrees": [86.6, 106.5, 106.7, 115.4, 118.1, 119.6], "iao_charge": 1.3, "iao_charge_in_the_clean_stack": 1.28}], "distances_across_the_defect_angstrom": {"C136–C134": 3.22, "C152–C134": 3.26, "C152–C136": 3.36, "O209–C152": 3.42, "O209–C136": 4.37, "O209–C134": 4.89}, "new_bonds_angstrom": {"Si146–C152": 2.04, "Si166–O209": 1.75}, "broken_bonds_angstrom": {"C133–Si146": 3.59}, "largest_move_of_a_host_atom_angstrom": {"within 5 Å": 1.82, "beyond": 0.69}, "localised_orbitals": [{"eV": 2.19, "spin": "both", "filling": 1.0, "share_on_the_near_atoms": 0.46, "largest_shares": {"C134": 0.18, "C133": 0.15, "C136": 0.08, "C148": 0.07}}, {"eV": 2.61, "spin": "both", "filling": 1.0, "share_on_the_near_atoms": 0.5, "largest_shares": {"C136": 0.27, "C133": 0.2, "C134": 0.08}}, {"eV": 3.44, "spin": "both", "filling": 1.0, "share_on_the_near_atoms": 0.57, "largest_shares": {"C134": 0.25, "C133": 0.19, "C136": 0.17, "C130": 0.04}}], "included_correction_for_periodic_images_eV": 1.6, "near_atoms_angstrom": {"Si146": [-1.48, 0.42, 0.1], "C152": [-0.07, 1.89, 0.05], "C134": [-1.51, -0.78, -1.14], "C136": [1.71, -0.74, -1.05], "O254": [-1.51, -0.16, 1.65], "Si126": [0.03, 2.41, -1.76], "O210": [-0.46, -2.71, 1.18], "Si158": [1.58, 2.45, 0.88], "Si167": [-0.86, 0.68, 2.87], "Si135": [1.56, -2.5, -0.9], "Si139": [3.08, -0.1, -0.14], "Si118": [1.58, -0.11, -2.69], "Si117": [-1.49, -0.12, -2.76], "Si132": [-1.52, -2.54, -1.08], "O209": [0.71, 0.42, 3.04], "C150": [-0.03, -3.2, -0.15], "Si157": [-1.45, 2.74, 0.96], "C148": [-2.83, 1.89, 0.01], "O228": [3.1, -0.74, 1.38], "O246": [-1.29, 2.24, 2.53], "Si166": [1.78, 1.5, 3.91], "C133": [-4.64, -0.78, -1.11], "Si131": [-4.52, -2.55, -0.94], "Si110": [-4.54, -0.13, -2.73], "Si145": [-5.99, -0.17, -0.17]}}, "change of HSE06's formation energy in a cell of twice the area, eV": 0.14, "higher_forms_without_the_electronic_search": {"HSE06": [{"eV_higher": 0.03, "net_spin_moment_mu_B": 0, "new_bonds_angstrom": {"Si166–O209": 1.83}}], "r²SCAN": [{"eV_higher": 0.07, "net_spin_moment_mu_B": 0, "new_bonds_angstrom": {"Si146–C152": 2.04, "Si166–O209": 1.75}, "broken_bonds_angstrom": {"C133–Si146": 3.57}}, {"eV_higher": 0.23, "net_spin_moment_mu_B": 0}]}}], "to_add_to_HSE06's_formation_energies_eV": {"with Si from 4H-SiC that is in equilibrium with the element C": -0.55}, "charges_tried_and_not_held": {"HSE06": {"+4": "the charge or a change of bonds went elsewhere in the stack"}, "r²SCAN": {"+4": "a hole lay in the stack's own filled states, wholly or in part"}}, "agreement_of_the_functionals": {"formation_energies_of_one_sign": "8 of 8"}, "run_times": ["r²SCAN relaxation in our DFT code (265 atoms): 40 s on 16 vCPUs (AMD EPYC).", "search of the defect's forms with the learned potential PET-MAD, 2 runs (264 atoms): 556 to 730 s each on 16 vCPUs (AMD EPYC).", "r²SCAN single point with a search for lower states in our DFT code (265 atoms): 95 s on 16 vCPUs (AMD EPYC).", "r²SCAN rough single points on the proposed forms in our DFT code, 7 runs (264 atoms): 29 to 121 s each on 16 vCPUs (AMD EPYC 9755, Intel Xeon 6975P-C).", "r²SCAN relaxation in our DFT code, 67 runs (264 to 265 atoms): 10 to 32 s each on one H100.", "relaxations with a learned potential, and not DFT, 14 runs (264 atoms): 7 to 18 s each on one shared H100.", "r²SCAN single point with a search for lower states in our DFT code, 14 runs (264 atoms): 10 to 23 s each on one H100.", "HSE06 relaxation in our DFT code (265 atoms): 244 s on 16 vCPUs (AMD EPYC).", "HSE06 single point with a search for lower states in our DFT code (265 atoms): 29 s on one H200.", "HSE06 relaxation in our DFT code, 24 runs (264 to 530 atoms): 13 to 66 s each on one H100.", "HSE06 single point with a search for lower states in our DFT code, 19 runs (264 atoms): 28 to 53 s each on one H100.", "HISS single point with a search for lower states in our DFT code, 9 runs (264 to 265 atoms): 42 to 60 s each on one H100.", "TASK single point with a search for lower states in our DFT code, 8 runs (264 atoms): 11 to 13 s each on one H100.", "TASK single point with a search for lower states in our DFT code (265 atoms): 78 s on 16 vCPUs (AMD EPYC)."]}